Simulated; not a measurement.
{"formula": "Cu2WO5", "space_group": "C2/m", "property": "band gap", "method": {"name": "HSE06, without phonons or spin–orbit coupling, but for the values that name the coupling", "program": "dft", "known_error": "In our tests on nine magnetic oxides of copper, HSE06's gap was always wider than the measured one, by 1.4 eV on average."}, "notes": ["Whether the gap is direct is judged in the zone of the magnetic cell, which is twice as large as the crystal's primitive cell and folds its bands.", "Excitations within a partly filled d shell can absorb light far below this gap.", "That is with the moments along c, and is only an estimate, since a magnet's band edges may be other states in the two methods.", "The remaining notes are on the crystal's structure and ground state.", "r²SCAN can choose the wrong magnetic order, or give one to a crystal that really has none."], "caution": "The crystal's structure or ground state is in some doubt; see the notes after the results.", "values": {"band_gap_eV": 3.31, "gap_type": "indirect", "least_direct_gap_eV": 3.38, "band_gap_with_spin_orbit_eV": 3.3, "sizes_of_the_largest_moments_within_atomic_spheres_μB": {"Cu": 0.75, "O": 0.17}}, "structure": {"cell": {"a": 9.528, "b": 6.509, "c": 8.098, "beta": 121.19}, "sites": [["Cu", "4e", 0.25, 0.25, 0], ["Cu", "4i", 0.0577, 0, 0.198], ["W", "4i", 0.4089, 0, 0.6898], ["O", "4i", 0.1545, 0, 0.034], ["O", "4i", 0.2571, 0, 0.4403], ["O", "4i", 0.3198, 0, 0.8324], ["O", "8j", 0.0364, 0.275, 0.7511]], "relaxed_in": "r²SCAN", "starting_structure": "a calculated one from the Open Quantum Materials Database"}, "ground_state": {"method": "r²SCAN", "program": "dft", "energy_above_hull_meV_per_atom": 69, "band_gap_eV": 1.08, "band_gap_with_spin_orbit_eV": 1.07, "magnetic_order": "antiferromagnetic"}, "notes_on_the_results": {"notes": ["The gap with spin–orbit coupling is HSE06's, less the 0.01 eV that the coupling takes from the gap in r²SCAN on this structure.", "The remaining notes are on the crystal's structure and ground state.", "In its magnetic order, a distortion shifts atoms by up to 0.02 Å, which is averaged out in the structure that is given."]}, "run_times": {"this_property": ["HSE06 single point with band energies (32 atoms, 24 k-points, bands at 3 k-points, spin-polarised): 15 min on 32 vCPUs (Intel Xeon)."]}}